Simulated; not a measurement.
{"formula": "Cs2Hg3F8", "space_group": "C2/m", "property": "effective masses", "method": {"name": "r²SCAN without spin–orbit coupling or phonons, as the bare bands' conductivity masses, averaged over each edge's carriers at 300 K", "program": "The DFT code and BoltzTraP2 26.3.1", "known_error": "We have no test on bands as narrow as its holes', whose masses depend strongly on the functional, and whose real carriers often hop as small polarons, while in our tests the electrons' masses of 12 semiconductors were 8% off HSE06's."}, "notes": ["A carrier's mass is the harmonic mean over directions.", "The distance to the next band is the least at one k-point, among the states within 0.1 eV of the edge.", "Spin–orbit coupling on its heavy atoms can change the masses markedly.", "Values are capped at 50 mₑ. A heavier mass is only rough, and the interpolation's noise can make it far too light.", "Coordinates of k are in the reciprocal axes of the conventional cell.", "The remaining notes are on the crystal's structure and ground state.", "The gap of a halide in r²SCAN is typically 25 to 35% too narrow, by our tests.", "With spin–orbit coupling a gap in r²SCAN is usually too narrow, so it needn't be nearer the real one than the gap without."], "structure": {"cell": {"a": 13.706, "b": 7.27, "c": 6.132, "beta": 109.76}, "sites": [["Cs", "4i", 0.281, 0, 0.828], ["Hg", "2a", 0, 0, 0], ["Hg", "4h", 0, 0.2567, 0.5], ["F", "4i", 0.089, 0, 0.408], ["F", "4i", 0.3923, 0, 0.4919], ["F", "8j", 0.0942, 0.2105, 0.881]], "relaxed_in": "r²SCAN", "starting_structure": "a calculated one from the Alexandria database"}, "values": {"electron_mass_mₑ": 0.7, "electron_masses_by_direction_mₑ": {"along b": 0.61, "at 4° from c": 0.63, "at 4° from the normal to the bc plane": 0.95}, "electron_density_of_states_mass_mₑ": 0.7, "effective_density_of_conduction_states_at_300_K_per_cm3": 1.5e+19, "conduction_bottom_at": "Γ", "distance_to_the_next_conduction_band_eV": 2.19, "hole_mass_mₑ": 6.9, "hole_masses_by_direction_mₑ": {"along c": 2.7, "along b": 16, "normal to the bc plane": "over 50"}, "hole_density_of_states_mass_mₑ": 9.0, "effective_density_of_valence_states_at_300_K_per_cm3": 6.7e+20, "valence_top_at": "zone-boundary point k = (0, 0, 0.5)", "distance_to_the_next_valence_band_eV": 0.2}, "ground_state": {"method": "r²SCAN", "program": "dft", "energy_above_hull_meV_per_atom": 51, "magnetic_order": "none"}, "notes_on_the_results": {"notes": ["Holes, whose edge lies at the zone-boundary point k = (0, 0, 0.5): 2.72 mₑ along c, 16.1 along b and 320 normal to the bc plane, with a harmonic mean of 6.93. Their density-of-states mass, with all bands and valleys, is 8.97 mₑ. At the edge's own wavevector, the next band lies 0.30 eV lower. Among the states within 0.1 eV of the edge, that vertical distance falls to about 0.20 eV."]}, "run_times": {"this_property": ["r²SCAN single point with band energies, 5 runs (13 atoms, 32 k-points): from 6 s (bands at 59 k-points) to 17 s (bands at 320 k-points) on 16 vCPUs, summing to 62 s.", "BoltzTraP2, band interpolation and Boltzmann transport (13 atoms, 5 bands, 474 irreducible k-points): 7 s on 4 vCPUs (AMD EPYC).", "Together these used 17 vCPU-minutes."]}}